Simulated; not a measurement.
{"formula": "CaSc(BO3)2", "space_group": "R-3", "property": "Bader charges", "method": {"name": "r²SCAN, with Bader's analysis of the density", "program": "our DFT code", "known_error": "In our tests on over 100 crystals, our DFT code's and VASP's mean charges of an element differed by 0.01 e in the median, and by about 0.3 e at most, in perchlorates, where our DFT code's match a calculation with all the electrons."}, "notes": ["A Bader charge is not an oxidation state: in a salt it's usually smaller, and in an alloy it also counts how the atoms share the space.", "Our own script averages the atoms' charges, and gives any maximum of the density on a bond between two like atoms of a non-metal or metalloid to those atoms.", "Electrons between the atoms, as in an electride, count as an atom's unless the density has a maximum there.", "The remaining notes are on the crystal's structure and ground state.", "r²SCAN can give a metal moments that are too large, or that the real one lacks, and can choose the wrong order."], "caution": "The crystal's structure or ground state is in some doubt; see the notes after the results.", "structure": {"cell": {"a": 4.898, "c": 16.322}, "sites": [["Ca", "3a", 0, 0, 0], ["Sc", "3b", 0, 0, 0.5], ["B", "6c", 0, 0, 0.2431], ["O", "18f", 0.0276, 0.2919, 0.244]], "relaxed_in": "r²SCAN", "starting_structure": "a calculated one from the Alexandria database"}, "values": {"mean_charges_e": {"Ca": 1.66, "Sc": 2.18, "B": 2.42, "O": -1.45}, "mean_basin_volumes_Å3": {"Ca": 11.9, "Sc": 8.4, "B": 1.5, "O": 15.0}}, "ground_state": {"method": "r²SCAN", "program": "our DFT code", "energy_above_hull_meV_per_atom": 113, "magnetic_order": "ferromagnetic", "kind_of_order_is_decided_in_this_method": false}, "notes_on_the_results": {"notes": ["The remaining notes are on the crystal's structure and ground state.", "The magnetic order is undecided, since a rougher run with opposed spins, which are slight within the atomic spheres, ended near or below parallel spins and wasn't followed up.", "The crystal's carriers and moments are those of holes in its anions' p bands. A functional without exact exchange spreads such holes too far, and so can a hybrid on the same symmetric structure. A real crystal would probably trap them, on single anions or in bonds between two, and not be a magnetic metal."]}, "run_times": {"this_property": ["Our DFT code, r²SCAN single point with Bader charges (10 atoms, 800 k-points, spin-polarised): 23 s on 16 vCPUs (AMD EPYC)."]}}